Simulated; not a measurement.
{"formula": "Rb2KAuO2", "space_group": "Pnnm", "property": "orbital make-up of the electronic states", "method": {"name": "r²SCAN+rVV10, with Löwdin's projections of the states", "program": "our DFT code", "known_error": "In our tests on 61 crystals, our DFT code and VASP agreed within 0.05 eV on a centre and 1 point on a share nine times in ten, but another choice of orbitals often changes a share by 10 to 60% of itself, and typically moves a centre by 0.1 eV, or by 0.3 for an early metal's d and 0.7 for a metal's p."}, "notes": ["Our DFT code projects the states on free atoms' orbitals, made orthogonal by Löwdin's method, and our own script averages over energy, so counts and shares are approximate.", "A shell's centre is the mean energy of the middle 80% of its filled states, over all its element's atoms, and its marks are the means around their 10% and 90% points. Its count includes its share of the bonds, so a formally empty shell has one too.", "What a shell has below the lowest energy that is counted, as in the 2s bands of N, O and F, is left out, so its count can be short.", "Energies are from the valence-band top, and states are counted down to −12 eV, or −17 for Rb 4p and K 3p. A shell may have gaps between its marks, so its centre is a mean and needn't be a level. Weight in a distant band can pull a mark far out, and the centre too.", "The shares of the highest filled and the lowest empty state are means over any states that are degenerate with them. Those within 0.3 eV can differ, since a flatter band nearby can outweigh that state.", "These states are calculated without spin–orbit coupling, which would split Au 5d and Rb 4p.", "The remaining notes are on the crystal's structure and ground state.", "In our tests on compounds of Rh, Ir, Pd, Pt or Au with oxygen or a halogen, the gap in r²SCAN+rVV10 was typically 30 to 50% narrower than HSE06's, which may itself be too wide.", "With spin–orbit coupling a gap in r²SCAN+rVV10 is usually too narrow, so it needn't be nearer the real one than the gap without."], "caution": "Some of these results are doubtful; see the notes after them.", "structure": {"cell": {"a": 6.027, "b": 10.958, "c": 4.225}, "sites": [["Rb", "4g", 0.3731, 0.2472, 0], ["K", "2a", 0, 0, 0], ["Au", "2c", 0, 0.5, 0], ["O", "4g", 0.2671, 0.6097, 0]], "relaxed_in": "r²SCAN+rVV10", "starting_structure": "a calculated one, made by putting other elements into a structure from the Materials Project or the Crystallography Open Database and relaxing it with the learned potential PET-OMat"}, "values": {"filled_shells": {"Rb 4p": {"electrons_per_atom": 5.9, "centre_eV": -11.09, "lower_mark_eV": -11.5, "upper_mark_eV": -10.8}, "K 3p": {"electrons_per_atom": 5.9, "centre_eV": -13.75, "lower_mark_eV": -14.1, "upper_mark_eV": -13.5}, "Au 5d": {"electrons_per_atom": 9.4, "centre_eV": -3.27, "lower_mark_eV": -4.4, "upper_mark_eV": -1.1}, "O 2p": {"electrons_per_atom": 5.2, "centre_eV": -1.72, "lower_mark_eV": -4.4, "upper_mark_eV": -0.1}}, "shares_within_0.3_eV_of_the_valence_band_top_percent": {"O 2p": 70, "Au 5d": 25, "the rest": 5}, "shares_within_0.3_eV_of_the_conduction_band_bottom_percent": {"O 2p": 12, "Au 5d": 4, "the rest": 84}, "shares_of_the_highest_filled_state_percent": {"O 2p": 73, "Au 5d": 23, "the rest": 4}, "shares_of_the_lowest_empty_state_percent": {"O 2p": 14, "Au 5d": 7, "the rest": 79}}, "ground_state": {"method": "r²SCAN+rVV10", "program": "our DFT code", "energy_above_hull_meV_per_atom": 36, "magnetic_order": "none"}, "notes_on_the_results": {"notes": ["The highest energy at which Rb 4p holds most of the states is −10.68 eV, and the next band begins 5.70 eV above that. The highest energy at which K 3p holds most of the states is −13.53 eV, and the next band begins 1.75 eV above that.", "The rest of the states lies in shells that aren't named, such as most elements' outer s, or in no orbital, as between the atoms. At the conduction-band bottom it is so large that the named shells are a poor description. Most metals' empty p shells aren't projected on, so their neighbours' counts and shares take in part of that weight."]}, "run_times": {"this_property": ["Our DFT code, r²SCAN+rVV10 single point with density of states (12 atoms, 72 k-points, 585-point k-mesh for the density of states): 24 s on 16 vCPUs (Intel Xeon)."]}}